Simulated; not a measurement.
{"series": "Permittivity and gap: perovskite AZrO₃, as a (001) film at 0% biaxial strain", "what_changes": "A", "about": "These values are gathered from the members' own records, and the series may have further members that aren't given here. A pair of members is compared in the methods that have both. The methods disagree on it if two put it in opposite orders, each by more than any stated margin, and it's otherwise too close to tell if one is within that margin. Signs are counted likewise. A percentage is null where the mean size is within the margin. Agreement between methods doesn't show that they're right.", "quantities": [{"quantity": "1000 over the static permittivity normal to the film", "methods_and_checks": ["DFT in VASP at 0 K, in small ordered cells, from structures that the learned potential PET-MAD proposed. Each functional has its own relaxations. A ferroelectric cell's permittivity is that of one frozen domain. So a dopant or strain that makes it more polar can lower it here, and yet raise it at room temperature, by bringing the Curie point nearer. No such permittivity has a check against measurements. Of the checks against measurements that bear on such cells, r²SCAN+rVV10 passed 2 and missed 1, as the members' records say."], "members": [{"member": "Ba", "note": "Its own record lists a doubt.", "r²SCAN+rVV10": 20.7, "PBEsol": 19.0, "LDA": 21.5}, {"member": "Ca", "r²SCAN+rVV10": 34.2, "PBEsol": 31.8, "LDA": 35.4}, {"member": "Sr", "r²SCAN+rVV10": 29.8, "PBEsol": 27.9, "LDA": 31.3}], "agreement": {"margin": 0.5, "all methods": {"on_each_member's_sign": {"agree": 3, "disagree": 0}, "on_each_pair's_order": {"agree": 3, "disagree": 0}}, "PBEsol against r²SCAN+rVV10": {"on_each_member's_sign": {"agree": 3, "disagree": 0}, "on_each_pair's_order": {"agree": 3, "disagree": 0}, "mean_difference": -2.0, "mean_absolute_difference_as_percent_of_the_mean_size": 7.1, "mean_absolute_difference_in_changes_between_members_as_percent_of_their_mean_size": 5.2}, "LDA against r²SCAN+rVV10": {"on_each_member's_sign": {"agree": 3, "disagree": 0}, "on_each_pair's_order": {"agree": 3, "disagree": 0}, "mean_difference": 1.17, "mean_absolute_difference_as_percent_of_the_mean_size": 4.1, "mean_absolute_difference_in_changes_between_members_as_percent_of_their_mean_size": 5.2}}}, {"quantity": "1000 over the mean static permittivity", "methods_and_checks": ["DFT in VASP at 0 K, in small ordered cells, from structures that the learned potential PET-MAD proposed. Each functional has its own relaxations. A ferroelectric cell's permittivity is that of one frozen domain. So a dopant or strain that makes it more polar can lower it here, and yet raise it at room temperature, by bringing the Curie point nearer. No such permittivity has a check against measurements. Of the checks against measurements that bear on such cells, r²SCAN+rVV10 passed 2 and missed 1, as the members' records say."], "members": [{"member": "Ba", "note": "Its own record lists a doubt.", "r²SCAN+rVV10": 20.5, "PBEsol": 17.6, "LDA": 19.8}, {"member": "Ca", "r²SCAN+rVV10": 27.6, "PBEsol": 24.8, "LDA": 27.5}, {"member": "Sr", "r²SCAN+rVV10": 28.9, "PBEsol": 26.7, "LDA": 29.9}], "agreement": {"margin": 0.4, "all methods": {"on_each_member's_sign": {"agree": 3, "disagree": 0}, "on_each_pair's_order": {"agree": 3, "disagree": 0}}, "PBEsol against r²SCAN+rVV10": {"on_each_member's_sign": {"agree": 3, "disagree": 0}, "on_each_pair's_order": {"agree": 3, "disagree": 0}, "mean_difference": -2.63, "mean_absolute_difference_as_percent_of_the_mean_size": 10.3, "mean_absolute_difference_in_changes_between_members_as_percent_of_their_mean_size": 8.3}, "LDA against r²SCAN+rVV10": {"on_each_member's_sign": {"agree": 3, "disagree": 0}, "on_each_pair's_order": {"agree": 3, "disagree": 0}, "mean_difference": 0.0667, "mean_absolute_difference_as_percent_of_the_mean_size": 2.3, "mean_absolute_difference_in_changes_between_members_as_percent_of_their_mean_size": 20.2}}}, {"quantity": "the permittivity between fields of ±1 MV/cm normal to the film", "methods_and_checks": ["DFT in VASP at 0 K, in small ordered cells, from structures that the learned potential PET-MAD proposed. Each functional has its own relaxations. For such cells it has no check against measurements."], "members": [{"member": "Ba", "note": "Its own record lists a doubt.", "r²SCAN+rVV10": 48.2, "PBEsol": 54.3, "LDA": 47.4}, {"member": "Ca", "r²SCAN+rVV10": 29.3, "PBEsol": 31.6, "LDA": 28.2}, {"member": "Sr", "r²SCAN+rVV10": 33.7, "PBEsol": 36.0, "LDA": 32.0}], "agreement": {"margin": 1.4, "all methods": {"on_each_member's_sign": {"agree": 3, "disagree": 0}, "on_each_pair's_order": {"agree": 3, "disagree": 0}}, "PBEsol against r²SCAN+rVV10": {"on_each_member's_sign": {"agree": 3, "disagree": 0}, "on_each_pair's_order": {"agree": 3, "disagree": 0}, "mean_difference": 3.57, "mean_absolute_difference_as_percent_of_the_mean_size": 9.6, "mean_absolute_difference_in_changes_between_members_as_percent_of_their_mean_size": 20.1}, "LDA against r²SCAN+rVV10": {"on_each_member's_sign": {"agree": 3, "disagree": 0}, "on_each_pair's_order": {"agree": 3, "disagree": 0}, "mean_difference": -1.2, "mean_absolute_difference_as_percent_of_the_mean_size": 3.2, "mean_absolute_difference_in_changes_between_members_as_percent_of_their_mean_size": 4.8}}}, {"quantity": "the gap, in eV", "methods_and_checks": ["DFT in VASP at 0 K, in small ordered cells, from structures that the learned potential PET-MAD proposed. Each functional has its own relaxations, but for the hybrids and any G₀W₀, which are on the r²SCAN+rVV10 structures. Of the checks against measurements that bear on such cells, HSE06 passed 1 and missed none, as the members' records say."], "members": [{"member": "Ba", "note": "Its own record lists a doubt.", "r²SCAN+rVV10": 3.74, "PBEsol": 3.25, "LDA": 3.28, "HSE06": 4.75, "dielectric-dependent hybrid": 5.07}, {"member": "Ca", "r²SCAN+rVV10": 4.58, "PBEsol": 4.02, "LDA": 4.04, "HSE06": 5.68, "dielectric-dependent hybrid": 6.09}, {"member": "Sr", "r²SCAN+rVV10": 4.29, "PBEsol": 3.76, "LDA": 3.8, "HSE06": 5.35, "dielectric-dependent hybrid": 5.77}], "agreement": {"margin": 0.02, "all methods": {"on_each_member's_sign": {"agree": 3, "disagree": 0}, "on_each_pair's_order": {"agree": 3, "disagree": 0}}, "PBEsol against r²SCAN+rVV10": {"on_each_member's_sign": {"agree": 3, "disagree": 0}, "on_each_pair's_order": {"agree": 3, "disagree": 0}, "mean_difference": -0.527, "mean_absolute_difference_as_percent_of_the_mean_size": 12.5, "mean_absolute_difference_in_changes_between_members_as_percent_of_their_mean_size": 8.3}, "LDA against r²SCAN+rVV10": {"on_each_member's_sign": {"agree": 3, "disagree": 0}, "on_each_pair's_order": {"agree": 3, "disagree": 0}, "mean_difference": -0.497, "mean_absolute_difference_as_percent_of_the_mean_size": 11.8, "mean_absolute_difference_in_changes_between_members_as_percent_of_their_mean_size": 9.5}, "HSE06 against r²SCAN+rVV10": {"on_each_member's_sign": {"agree": 3, "disagree": 0}, "on_each_pair's_order": {"agree": 3, "disagree": 0}, "mean_difference": 1.06, "mean_absolute_difference_as_percent_of_the_mean_size": 25.1, "mean_absolute_difference_in_changes_between_members_as_percent_of_their_mean_size": 10.7}, "dielectric-dependent hybrid against r²SCAN+rVV10": {"on_each_member's_sign": {"agree": 3, "disagree": 0}, "on_each_pair's_order": {"agree": 3, "disagree": 0}, "mean_difference": 1.44, "mean_absolute_difference_as_percent_of_the_mean_size": 34.3, "mean_absolute_difference_in_changes_between_members_as_percent_of_their_mean_size": 21.4}}}]}